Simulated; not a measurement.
{"formula": "Cs2SCl6", "space_group": "Fm-3m", "property": "electric field gradients and quadrupole couplings", "method": {"name": "r²SCAN+rVV10", "program": "dft", "known_error": "In our tests on 74 crystals, 83 quadrupole couplings of various elements lay typically 10% from the measured ones, and within 25% four times in five, though small ones can be far off."}, "notes": ["The gradients are for atoms at rest. Vzz is the tensor's principal value of largest size. A coupling is the size of eQVzz/h, for the isotope's tabulated quadrupole moment Q (Stone, IAEA, INDC(NDS)-0833, 2021).", "The remaining notes are on the crystal's structure and ground state.", "The gap of a halide in r²SCAN+rVV10 is typically 25 to 35% too narrow, by our tests."], "values": {"sites": {"Cs": {"Vzz_1e21_V_per_m2": 0.0}, "S": {"Vzz_1e21_V_per_m2": 0.0}, "Cl": {"Vzz_1e21_V_per_m2": 24.7, "asymmetry": 0.0, "Vzz_axis": "along ⟨100⟩ (towards a neighbouring S)", "isotope": "35Cl", "quadrupole_coupling_size_MHz": 48.7, "highest_NQR_line_MHz": 24.4}}}, "structure": {"cell": {"a": 10.121}, "sites": [["Cs", "8c", 0.25, 0.25, 0.25], ["S", "4a", 0, 0, 0], ["Cl", "24e", 0.231, 0, 0]], "relaxed_in": "r²SCAN+rVV10", "starting_structure": "a calculated one, made by putting other elements into a structure from the Materials Project or the Crystallography Open Database and relaxing it with the learned potential PET-OMat"}, "ground_state": {"method": "r²SCAN+rVV10", "program": "dft", "energy_above_hull_meV_per_atom": 0, "magnetic_order": "none"}, "notes_on_the_results": {"notes": ["Among the atoms of Cl, Vzz lies along 3 different directions.", "By Löwdin's projections, Cl's p orbital along the axis of Vzz holds 1.48 electrons, and the two across it 1.89 each on average. These counts move charge from anions to cations, so they compare only between sites with like neighbours, and to about 0.03 electron. In our tests such counts followed large changes of a gradient, but not always those of about 10%."]}, "run_times": {"this_property": ["r²SCAN+rVV10 single point with electric field gradients (9 atoms, 6×6×6 k-mesh): 17 s on 4 vCPUs (Intel Xeon).", "r²SCAN+rVV10 single point (9 atoms, 6×6×6 k-mesh): 12 s on 4 vCPUs (Intel Xeon).", "Together these used 1.9 vCPU-minutes."]}}